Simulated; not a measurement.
{"formula": "YScO3", "space_group": "Pnma", "property": "point defect", "of": {"defect": "Sc vacancy"}, "method": {"name": "r²SCAN supercell at one k-point, searched from several starting structures in PBEsol, corrected for its size, and set against HSE06's band edges", "program": "VASP 6.6.1, with our DFT code for the band edges and the permittivity, and pydefect 0.10.1 for the correction", "known_error": "This sort of defect wasn't checked systematically, but donors' levels deeper than 0.1 eV were 0.4 eV from measured ones on average, and anion vacancies' 0.6 eV, and localised holes were up to 0.8 eV too deep; formation energies were 0.5 eV off for Schottky and Frenkel pairs, nearly all in halides, and a like calculation of neutral oxygen vacancies was 0.8 eV off."}, "notes": ["Charges from +3 to −3 were calculated, in a supercell of 80 atoms whose images lie 10.8 Å apart. There, at one mean-value k-point, away from Γ, VASP relaxed 57 defect structures with PBEsol, and then, with r²SCAN, the best at each charge that the defect held. A relaxation stops, often at its first step in the second functional, once it is predicted to gain under 4 meV more in the first or 8 meV in the second, and that gain is counted. One that runs out of steps may have up to 50 meV left. The size correction (after Kumagai and Oba) uses a static permittivity of 21 to 34 by axis.", "At a charge of −1 or above, the vacancy's holes can bond the anions around it in many ways. So further starting structures brought those anions together, or moved one towards the empty site. The most promising new structures, if any, were also relaxed in r²SCAN, and count where it finds them clearly lower. A still lower one isn't ruled out.", "The remaining notes are on the crystal's structure and ground state.", "The gap in r²SCAN is typically 20 to 30% too narrow, by our tests."], "caution": "Some of these results are doubtful; see the notes after them.", "values": {"host_band_gap_eV": 6.33, "stable_charges": [1, -2, -3], "further_charges_may_be_stable": true, "transition_levels": [{"charges": "+1/-2", "above_valence_band_eV": 1.22, "below_conduction_band_eV": 5.11}, {"charges": "-2/-3", "above_valence_band_eV": 1.39, "below_conduction_band_eV": 4.94, "kind": "hole localised at the defect"}], "formation_energy_with_fermi_level_at_valence_band_top_eV": {"+1": 4.56, "0": 6.24, "-1": 7.43, "-2": 8.23, "-3": 9.62}, "formation_energy_with_fermi_level_in_mid_gap_eV": 0.13, "growth_for_these_energies": {"favours_the_defect": "most", "chemical_potentials_from_elements_at_0_K_eV": {"Sc": -7.99}, "in_equilibrium_with": ["the phases into which the crystal would decompose, in its place", "O₂ gas at 1000 K and 1 bar", "solid Sc₂O₃ from the Materials Project"]}, "opposite_growth": {"chemical_potentials_from_elements_at_0_K_eV": {"Sc": 0.0}, "in_equilibrium_with": ["the phases into which the crystal would decompose, in its place", "elemental Sc"], "adds_to_formation_energy_eV": 7.99}, "unpaired_electrons": {"+1": 0, "-2": 1, "-3": 0}, "capture_of_a_carrier": {"charge_before": 1, "captures": "electron", "zero_phonon_line_eV": 4.66, "relaxation_energy_eV": 3.09, "mean_phonon_energy_meV": 50, "huang_rhys_factor": 61.7, "classical_barrier_to_nonradiative_capture_eV": 0.2, "emission_peak_if_radiative_eV": 1.56, "emission_width_at_300_K_eV": 1.07}}, "structure": {"cell": {"a": 5.712, "b": 7.911, "c": 5.421}, "sites": [["Y", "4c", 0.0631, 0.25, 0.4803], ["Sc", "4a", 0, 0, 0], ["O", "4c", 0.4433, 0.25, 0.6292], ["O", "8d", 0.1939, 0.5677, 0.691]], "relaxed_in": "r²SCAN", "starting_structure": "a calculated one from the Materials Project"}, "ground_state": {"method": "r²SCAN", "program": "our DFT code", "energy_above_hull_meV_per_atom": 15, "magnetic_order": "none"}, "notes_on_the_results": {"notes": ["Aligned by the mean electrostatic potential, HSE06's valence-band top lies 0.71 eV below r²SCAN's, and its conduction-band bottom 0.54 eV above r²SCAN's, whose gap is 5.08 eV with the supercell's settings. Unless it is said below, a deep level stays put while those edges move, so its depth changes by that edge's shift.", "The level (+1/−2) takes more than one electron at once (negative U), and there the charge 0 lies 0.45 eV higher and −1 lies 0.42 eV higher. At the level (−2/−3) the hole is localised on a single O (one with 1 Sc and 2 Y neighbours). Its energy is taken from the orbital that it empties, in the distorted cell with that orbital filled, since r²SCAN would spread it out, and moves with the valence-band top from r²SCAN to HSE06.", "At a charge of −3, its 6 nearest O (at first 2.08 to 2.12 Å away) move about 0.15 Å outwards. At a charge of +1, one O atom nearby moves 1.8 Å, into the empty site, and then has 2 O at 1.46 Å. At a charge of +3, one O atom nearby moves 1.8 Å, and then has 1 O at 1.37 Å, while one other O atom moves 1.1 Å towards the site, and 4 atoms have between them formed 2 O–O bonds of 1.37 Å. At a charge of −2 the defect has the localised hole. 68% of its orbital is on one O, with 14% on another O nearby. The first O's bond to Sc, of 2.01 Å, lengthens by 0.13 Å, and its 2 bonds to Y, of 2.10 to 2.17 Å, lengthen by between 0.09 and 0.13 Å.", "At a charge of −1 it or the atoms near it can rearrange, but the best such structure that was found misses being stable by 0.42 eV where it comes nearest: its 6 nearest O (at first 2.08 to 2.12 Å away) move by up to 0.3 Å outwards and 0.5 Å inwards, and two O have formed a bond of 1.50 Å.", "These energies put the crystal 15 meV per atom above its competing phases of other formulas, which is within the functional's error, so it is taken as level with them, which narrows the chemical potentials' range or fixes them.", "At a charge of +1 the defect can capture an electron from the conduction-band bottom, which frees 4.66 eV. The atoms then move, by 3.9 amu^½ Å in mass-weighted distance, and give 3.09 eV to phonons, so the emission peaks at 1.56 eV. Of that relaxation, 0.36 eV is the correction for the cell's size, mostly for the ions' polarisation beyond it. The motion and its forces are only those within the cell. By the forces that set off that motion, the phonons' mean energy is 50 meV, and so the Huang–Rhys factor is 62. That makes the band 0.93 eV wide at half its height in the cold, and 1.07 eV at 300 K. The two states' parabolas cross 0.20 eV up, which is the classical barrier to capture without light. Any error in HSE06's gap passes into these energies. This capture is at the level (+1/0), 1.67 eV above the valence-band top and 4.66 eV below the conduction-band bottom. That isn't among the levels above, since the state at a charge of 0 misses being stable by 0.45 eV where it comes nearest. In that state, with one unpaired electron and 79% of the atoms' spin on two O, one O atom nearby moves 1.5 Å towards the site, and then has 1 O at 1.43 Å. Stiff modes rule the phonons' mean energy, so the Huang–Rhys factor is a lower bound. The electron is taken from its band's edge, though by this method it first traps itself in this crystal, by 0.47 eV, which would lower the zero-phonon line by as much. In our tests in GaN, this method's emission peaks were 0.15 to 0.9 eV too low.", "These further numbers aren't settled. A state at a charge of +2 isn't counted, since this method can't put a further, loosely held hole on the same footing as the trapped first one. If it is counted, then by r²SCAN's own states, at +3, +2, +1, 0, −1, −2 and −3, without the trapped one, (+3/+2) lies 0.37 eV above the valence-band top, and (+2/+1) lies 0.65 eV above the valence-band top.", "At a charge of +3, but for the move of the valence-band top to HSE06's, holes are bound hardly more deeply than in the perfect crystal, if at all, and may lie on the host. So that charge isn't counted. With the Fermi level at the conduction-band bottom, Y on Sc's site and a distant vacancy of Y together cost 1.1 eV less, so there this vacancy may turn into such a pair. By this method a hole also traps itself in the perfect crystal, by 0.47 eV, so no more than the rest of its depth binds it to the defect. Whether a charge more positive than +1 is stable isn't known, since that turns on an energy that this method can't give.", "These numbers aren't settled, and are only for information. With the Fermi level at the valence-band top, the formation energy came out at 3.55 eV at a charge of +3. Counted from the valence-band top, the runs put the level (+3/+1) at 0.51 eV.", "O₂ is taken as no richer than at 1000 K and 1 bar, and all else is at 0 K. With the Fermi level less than 3.12 eV below the conduction-band bottom its energy is below zero, so it would form until it had pushed the Fermi level back.", "Only the nearest neighbours are listed, so longer bonds may be left out. HSE06 often makes so wide a gap too narrow, by a few tenths of an eV or, in the widest, by over 2 eV, so levels may lie further from one edge or both than is given, and one just inside the true gap may be missed. The edges' error also passes into the formation energies of charged states, and of those with a shallow or localised carrier."]}, "run_times": {"this_property": ["Our DFT code, r²SCAN single point (20 atoms, 36 k-points): 6 s on 4 vCPUs (AMD EPYC).", "Our DFT code, HSE06 single point with band energies (20 atoms, 24 k-points, bands at 1 k-point): 37 s on 16 vCPUs (AMD EPYC).", "Our DFT code, r²SCAN single point with band energies (20 atoms, 90 k-points, bands at 4 k-points): 14 s on 4 vCPUs (AMD EPYC).", "Our DFT code, r²SCAN DFPT Γ-point phonons, permittivity and Born charges with their ground state (20 atoms, 36 k-points, further k-points of its own for the field's response): 38 s on 16 vCPUs (AMD EPYC).", "pydefect, finite-size charge corrections, 70 runs: 2 to 3 s each on 4 vCPUs, summing to 2.5 min.", "Its runs, timed or not, include those on the perfect crystal, and any on an element, but not those behind its hull of competing phases."]}}